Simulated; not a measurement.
{"formula": "C12H14CoN4O6S2", "space_group": "P2_1/c", "property": "relaxed structure and formation energy", "method": {"name": "r²SCAN+rVV10", "program": "dft", "known_error": "On molecular and organic crystals with hydrogen in our tests, none with a Hubbard U, it put 14 formation energies 0.1 eV per atom below their measured enthalpies, and made volumes 5% too small, on average. Its competing phases and elements may have used any of our builds. Put on one zero, their energies agreed within 0.13 meV per atom in nine of ten, but about one magnetic run in fifty ended in another state."}, "notes": ["The hull is built from a list of measured and predicted phases of these elements, in the same method. Most of those were relaxed by a learned potential and then loosely by DFT, which in a few left the potential's cell as it was.", "In our tests the cohesive energies of 22 transition metals missed by 0.4 eV per atom on average, and a compound carries its elements' errors in proportion.", "The formation energy leaves out zero-point energy, which matters with so much hydrogen.", "The cohesive energy is relative to free atoms, and not to free molecules.", "An organic compound can lie far above the hull and still keep, since its bonds change only over high barriers.", "The groups are judged by their atoms' distances, and leave out bonds to metals.", "A label such as C1 counts that element's sites, in the structure's order.", "Our list of phases has no other structure of this formula, so none was compared.", "Without a U, the gap in r²SCAN+rVV10 of a compound with moments on an open d shell can be several times too narrow.", "r²SCAN+rVV10 can choose the wrong magnetic order, or give one to a crystal that really has none."], "caution": "Some of these results are doubtful; see the notes after them.", "values": {"formation_energy_eV_per_atom": -0.279, "energy_above_hull_meV_per_atom": 316, "cohesive_energy_eV_per_atom": 4.71, "band_gap_eV": 1.69, "gap_is_direct": false, "least_direct_gap_eV": 1.7, "density_g_per_cm3": 1.68, "volume_Å3_per_atom": 10.95, "magnetic_order": "ferromagnetic", "kind_of_order_is_decided_in_this_method": false, "net_moment_μB_per_formula_unit": 3.0, "covalent_groups_of_non_metals_per_formula_unit": {"C5H5NO2": 2, "CNS": 2, "H2O": 2}, "dimensions_of_bonding": 0, "is_polar": false, "nearest_neighbours_Å": {"O–H": 0.97, "C–H": 1.08, "C–N": 1.17, "O–N": 1.32, "C–O": 1.35, "C–S": 1.63, "Co–N": 2.03}, "neighbours": {"Co": "2 N at 2.03 Å and 4 O (2 at 2.06 and 2 at 2.11 Å) [CoN₂O₄ octahedron]", "C1 and C4": "1 H at 1.08 Å and 2 C at 1.38 to 1.39 Å (C–C–C 118 to 121°)", "C2 and C5": "1 H at 1.08 Å, 1 N at 1.34 to 1.35 Å and 1 C at 1.38 to 1.39 Å (N–C–C 119 to 120°)", "C3": "1 O at 1.35 Å and 2 C at 1.39 Å", "C6": "1 N at 1.17 Å and 1 S at 1.63 Å (N–C–S 178°)", "O1": "1 N at 1.32 Å and 1 Co at 2.06 Å (N–O–Co 123°)", "O2": "2 H at 0.97 and 0.99 Å (106° apart) and 1 Co at 2.11 Å", "O3": "1 H at 0.99 Å and 1 C at 1.35 Å", "N1": "1 O at 1.32 Å and 2 C at 1.34 and 1.35 Å", "N2": "1 C at 1.17 Å and 1 Co at 2.03 Å (C–N–Co 175°)", "H1, H2, H3 and H5": "1 C at 1.08 Å", "H4": "1 O at 0.97 Å, facing 1 O at 1.83 Å (O–H···O 167°)", "H6": "1 O at 0.99 Å, facing 1 S at 2.20 Å (O–H···S 170°)", "H7": "1 O at 0.99 Å, facing 1 O at 1.68 Å (O–H···O 172°)", "S": "1 C at 1.63 Å"}, "lowest_mixture_of_other_formulas": [{"formula": "NH4CH2O2N", "space_group": "Ibam", "share_of_atoms": 0.423, "formation_energy_eV_per_atom": -0.731, "structure_is_from": "the Materials Project"}, {"formula": "NH4HCO3", "space_group": "Pccn", "share_of_atoms": 0.256, "formation_energy_eV_per_atom": -0.965, "structure_is_from": "the Materials Project"}, {"formula": "C", "share_of_atoms": 0.244}, {"formula": "CoS2", "space_group": "Pa-3", "share_of_atoms": 0.077, "formation_energy_eV_per_atom": -0.504, "structure_is_from": "the Materials Project"}], "energy_above_that_mixture_meV_per_atom": 316}, "structure": {"cell": {"a": 5.284, "b": 13.594, "c": 12.011, "beta": 98.04}, "sites": [["Co", "2a", 0, 0, 0], ["C", "4e", 0.0213, 0.1452, 0.4297], ["C", "4e", 0.0689, 0.1563, 0.2336], ["C", "4e", 0.1496, 0.1818, 0.3447], ["C", "4e", 0.1845, 0.5829, 0.1007], ["C", "4e", 0.2604, 0.5583, 0.2118], ["C", "4e", 0.2593, 0.6149, 0.7188], ["O", "4e", 0.2141, 0.5766, 0.3986], ["O", "4e", 0.2954, 0.1058, 0.0233], ["O", "4e", 0.3493, 0.2431, 0.371], ["N", "4e", 0.1331, 0.5962, 0.2917], ["N", "4e", 0.175, 0.5734, 0.6362], ["H", "4e", 0.0808, 0.1656, 0.5165], ["H", "4e", 0.1572, 0.1812, 0.1629], ["H", "4e", 0.2903, 0.5534, 0.0373], ["H", "4e", 0.308, 0.1512, 0.9618], ["H", "4e", 0.4181, 0.5106, 0.2421], ["H", "4e", 0.4215, 0.2372, 0.8026], ["H", "4e", 0.4732, 0.0891, 0.0545], ["S", "4e", 0.3888, 0.6722, 0.8321]], "relaxed_in": "r²SCAN+rVV10", "before_relaxation": {"source": "a measured one from the Crystallography Open Database", "space_group": "P2_1/c", "cell": {"a": 5.312, "b": 14.199, "c": 12.063, "beta": 97.35}, "sites": [["Co", "2a", 0, 0, 0], ["C", "4e", 0.0187, 0.1465, 0.4188], ["C", "4e", 0.0579, 0.1636, 0.226], ["C", "4e", 0.1371, 0.1859, 0.3362], ["C", "4e", 0.1769, 0.5845, 0.1104], ["C", "4e", 0.2501, 0.5622, 0.2201], ["C", "4e", 0.2615, 0.6072, 0.722], ["O", "4e", 0.211, 0.5841, 0.4066], ["O", "4e", 0.2948, 0.1011, 0.015], ["O", "4e", 0.3301, 0.2478, 0.3636], ["N", "4e", 0.1327, 0.6027, 0.2988], ["N", "4e", 0.1736, 0.5673, 0.6432], ["H", "4e", 0.0694, 0.1614, 0.4934], ["H", "4e", 0.1366, 0.1908, 0.1693], ["H", "4e", 0.2604, 0.5574, 0.0551], ["H", "4e", 0.2917, 0.1421, 0.9643], ["H", "4e", 0.3804, 0.5193, 0.2395], ["H", "4e", 0.3967, 0.2395, 0.8078], ["H", "4e", 0.4456, 0.0913, 0.0426], ["S", "4e", 0.396, 0.6628, 0.8333]]}}, "measured": ["Measured at 298 K: a = 5.312 Å, b = 14.199 Å, c = 12.063 Å and β = 97.35° (Shi et al., Acta Crystallographica E, 2006; COD 2209602). The relaxed volume is 5.3% smaller. In the measured cell, the relaxed fractional coordinates put every atom but H within 0.15 Å of its measured place, and every H within 0.29 Å. A measured place of H is often rough, above all where it was found with X-rays, which hardly see H and put it too near the atom that it is bonded to."], "notes_on_the_results": {"notes": ["DFT reaches this structure both by itself and after a learned potential has taken the relaxation's first steps. No distortion of lower symmetry was looked for, except any that an order of spins or orbitals brings, so the crystal may be unstable against one.", "Another state ties with parallel spins, which are shown by convention.", "The lowest orders that were compared lie within 1 meV per magnetic atom of each other, so in this method the crystal would order only below about 10 K, if at all, unless other pairs of spins couple more strongly.", "Its volume ends 5% smaller than in the measured structure from which it began. The calculation leaves out thermal and zero-point expansion.", "The strongest bonds, judged by their lengths, form separate CoC₁₂O₆N₄H₁₄S₂ groups, and the shortest contact between those is O–H at 1.68 Å. Between atoms other than H it is O–O at 2.66 Å.", "The formation energy is relative to ferromagnetic fcc Co (lower in r²SCAN+rVV10 than its usual form), graphite, O₂ molecules, N₂ molecules, H₂ molecules and orthorhombic S₈.", "The magnetic order is undecided, since the lowest states are too close to rank with confidence.", "The band gap is indirect, from Γ to a point near k = (0.27, 0, 0.24). Both edges of the gap belong to the minority spin. The least direct gap within one spin lies at Γ. Here k is in the reciprocal axes of the conventional cell."]}, "run_times": {"relaxation_and_ground_state": ["The learned potential PET-OMat, first guess at the structure, which DFT may not use (78 atoms): 22 s on 4 vCPUs (AMD EPYC).", "r²SCAN+rVV10 single point, 10 runs: from 10 s (78 atoms, 8 k-points, light settings) to 42 s (156 atoms, 4 k-points, spin-polarised, light settings) on 16 vCPUs (Intel Xeon), summing to 4.8 min.", "r²SCAN+rVV10 relaxation, 6 runs (spin-polarised): from 45 s (78 atoms, 48 k-points, 2 steps) to 4.0 min (78 atoms, 12 k-points, 14 steps) on 16 vCPUs (Intel Xeon), summing to 9.5 min.", "r²SCAN+rVV10 single point with band energies, 2 runs (78 atoms, 48 k-points, spin-polarised): 76 s (bands at 75 k-points) and 1.7 min (bands at 21 k-points) on 16 vCPUs.", "Together these used 4.6 vCPU-hours."]}}